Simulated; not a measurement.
{"material": "Hf0.5Zr0.5O2 with C on 6.25% of the cation sites, stress-free", "wanted": "its permittivity, stiffness and piezoelectric constants", "series": ["Hf0.5Zr0.5O2 with 2 X on cation sites, in a cell of 32 formula units, stress-free: the element X changes", "Hf0.5Zr0.5O2 with n C on cation sites, in a cell of 32 formula units, stress-free: the number n changes", "Fluorite oxides with 2 C on cation sites, in a cell of 32 formula units, stress-free: the host changes"], "method": "Plane-wave PAW DFT in our DFT code, at 0 K, in a neutral periodic cell of 32 formula units, Hf15Zr15C2O64, with a smooth cutoff centred at 570 eV (510 in HSE06). Structures were searched with the learned potential PET-MAD, and relaxed on the forces of r²SCAN+rVV10. The cations are in one fixed quasi-random arrangement. The search for the tetragonal phase leans against forms in which Hf and Zr lose their eighth bond, so such a form can lie lower. The cell's edges are relaxed and its angles held, but for the monoclinic one. Values in r²SCAN, PBEsol, LDA and HSE06 are each relaxed again in that functional, on its own lattice. Gaps are between the last filled and the first empty level on four k-points that include Γ, after a search for lower electronic states. Optical permittivities and Born charges are by perturbation theory, on k-points that our DFT code refines. The ions' harmonic response, the stiffness and the Berry phases are by finite differences on the k-point (¼, ¼, ¼), and in HSE06 on those four points.", "definitions": "Permittivities are relative and at fixed strain, stiffnesses are at fixed field, and piezoelectric constants are the proper ones. All are those of one domain, with no part from moving walls, hopping defects or a change of phase. Axes 1, 2 and 3 are x, y and z, which lie along or near each cell's a, b and c. In the polar phase a is the long axis, and c points along the polarisation as counted from the fluorite structure. The tetragonal phase has a cell like the fluorite's, and its fourfold axis is that of its largest shift, which is usually a. d33f is along c, with the plane across it clamped. A mean is a third of the trace. The effective polar frequency is that at which one vibration with all the Born charges' strength would give the ions' part of the permittivity. The shifts are means along axis 3, for a field or a strain along it, and linearity is tested only there. Coordinations are Hoppe's effective ones.", "known_errors": ["Mean errors of r²SCAN+rVV10 against measurements at room temperature, with marks that were set beforehand: monoclinic and polar fluorites' static permittivity, 17% on 4 values (mark 25%); bulk yttria-stabilised zirconia's static permittivity, 21% on 4 values (mark 20%) and 44% on 1 change with doping, which misses; doped tetragonal and cubic films' static permittivity, 41% on 6 values (mark 25%), which misses; yttria-stabilised zirconia's optical permittivity, 9% on 1 value (mark 10%).", "For HfO2 and its alloys alone, the sizes were off by these amounts: static permittivity −31 to +145% (8 values).", "For ZrO2 and its alloys alone, the sizes were off by these amounts: static permittivity −11 to +27% (6 values); optical permittivity +9% (1 value).", "Laboratories differ by up to about half on these permittivities. Stiffnesses, piezoelectric constants, strained films and uncompensated vacancies weren't checked against measurements.", "Against denser k-meshes, in one or two doped cells, the semilocal permittivities, stiffnesses and e33 moved by 0.2% at most, and the shears' e by under 2%, but the one k-point splits tetragonal HfO2's two equal principal values by up to 6%.", "In 16 polar cells VASP, along our DFT code's patterns of shifts, differed on average by 2.9% in the ions' part of ε33, 3.7% in e33 and 0.6% in C33.", "In 3 doped hafnias, the standard deviation between two or three quasi-random arrangements was 0 to 2% in the monoclinic phase's mean static permittivity, 1 to 5% in the polar one's, 18 to 39% in the tetragonal one's and 7 to 43% in e33.", "In 5 doped zirconias, the standard deviation between two or three quasi-random arrangements was 0 to 1% in the monoclinic phase's mean static permittivity, 1 to 10% in the polar one's, 2 to 7% in the tetragonal one's and 3 to 32% in e33."], "doubts": ["Some of these results are doubtful; see the notes after them."], "phases": {"polar orthorhombic (Pca2₁)": {"mean_static_permittivity": {"r²SCAN+rVV10": 21.5, "r²SCAN": 22.2, "PBEsol": 22.7, "LDA": 21.4, "HSE06": 21.5}, "static_permittivity_11_22_33": {"r²SCAN+rVV10": [19.3, 21.8, 23.3], "r²SCAN": [19.9, 22.6, 24.2], "PBEsol": [20.5, 23.4, 24.2], "LDA": [19.3, 22.0, 22.8], "HSE06": [19.3, 21.7, 23.5]}, "mean_optical_permittivity": {"r²SCAN+rVV10": 4.74, "r²SCAN": 4.72, "PBEsol": 5.15, "LDA": 5.16, "HSE06": 4.41}, "e33_C_per_m2": {"r²SCAN+rVV10": -0.78, "r²SCAN": -0.69, "PBEsol": -0.73, "LDA": -0.87, "HSE06": -0.67}, "e31_C_per_m2": {"r²SCAN+rVV10": -1.24, "r²SCAN": -1.53, "PBEsol": -1.22, "LDA": -0.9, "HSE06": -1.61}, "e32_C_per_m2": {"r²SCAN+rVV10": -1.17, "r²SCAN": -1.21, "PBEsol": -1.13, "LDA": -1.04, "HSE06": -1.21}, "e15_C_per_m2": {"r²SCAN+rVV10": -0.19, "r²SCAN": -0.26, "PBEsol": -0.2, "LDA": -0.12, "HSE06": -0.29}, "e24_C_per_m2": {"r²SCAN+rVV10": 0.51, "r²SCAN": 0.49, "PBEsol": 0.53, "LDA": 0.57, "HSE06": 0.41}, "d33_pm_per_V": {"r²SCAN+rVV10": -0.6, "r²SCAN": -0.1, "PBEsol": -0.5, "LDA": -1.2, "HSE06": -0.1}, "d31_pm_per_V": {"r²SCAN+rVV10": -2.5, "r²SCAN": -3.9, "PBEsol": -2.7, "LDA": -1.2, "HSE06": -4.3}, "d32_pm_per_V": {"r²SCAN+rVV10": -2.1, "r²SCAN": -2.0, "PBEsol": -2.1, "LDA": -1.9, "HSE06": -1.9}, "d15_pm_per_V": {"r²SCAN+rVV10": -2.5, "r²SCAN": -3.5, "PBEsol": -2.7, "LDA": -1.4, "HSE06": -4.1}, "d24_pm_per_V": {"r²SCAN+rVV10": 6.5, "r²SCAN": 6.3, "PBEsol": 7.3, "LDA": 7.4, "HSE06": 5.1}, "d33f_pm_per_V": {"r²SCAN+rVV10": -2.1, "r²SCAN": -1.89, "PBEsol": -2.05, "LDA": -2.31, "HSE06": -1.81}, "C11_C22_C33_GPa": {"r²SCAN+rVV10": [354, 365, 376], "r²SCAN": [330, 361, 372], "PBEsol": [338, 348, 360], "LDA": [374, 368, 379], "HSE06": [323, 367, 378]}, "C23_C13_C12_GPa": {"r²SCAN+rVV10": [126, 114, 133], "r²SCAN": [123, 105, 122], "PBEsol": [122, 112, 128], "LDA": [132, 129, 146], "HSE06": [123, 99, 118]}, "C44_C55_C66_GPa": {"r²SCAN+rVV10": [78, 78, 109], "r²SCAN": [77, 73, 105], "PBEsol": [73, 74, 103], "LDA": [77, 81, 111], "HSE06": [79, 71, 105]}, "Hill_bulk_and_shear_moduli_GPa": {"r²SCAN+rVV10": [204, 99], "r²SCAN": [196, 96], "PBEsol": [197, 93], "LDA": [215, 100], "HSE06": [193, 97]}, "gap_eV": {"r²SCAN+rVV10": 4.2, "r²SCAN": 4.24, "PBEsol": 3.67, "LDA": 3.62, "HSE06": 5.44}, "lattice_constants_A": {"r²SCAN+rVV10": [5.246, 5.049, 5.063], "r²SCAN": [5.263, 5.062, 5.077], "PBEsol": [5.238, 5.045, 5.057], "LDA": [5.191, 5.006, 5.015], "HSE06": [5.255, 5.058, 5.072]}, "what_explains_them_in_r²SCAN+rVV10": {"volume_per_cation_site_A3": 33.52, "density_g_per_cm3": 7.885, "by_element": {"C": {"coordination": 3.0, "bond_A": 1.289, "bader_charge_e": 2.36, "mean_born_charge_e": 2.55, "shift_against_O_pm_per_MV_per_cm": -0.36, "shift_against_O_pm_per_percent_of_strain": -0.31}, "Hf": {"coordination": 6.6, "bond_A": 2.129, "bader_charge_e": 2.73, "mean_born_charge_e": 5.22, "shift_against_O_pm_per_MV_per_cm": 0.82, "shift_against_O_pm_per_percent_of_strain": -0.71}, "Zr": {"coordination": 6.6, "bond_A": 2.138, "bader_charge_e": 2.68, "mean_born_charge_e": 5.27, "shift_against_O_pm_per_MV_per_cm": 0.81, "shift_against_O_pm_per_percent_of_strain": -0.65}, "O": {"coordination": 3.1, "bond_A": 2.049, "bader_charge_e": -1.34, "mean_born_charge_e": -2.54}}, "largest_shear_stress_that_the_held_shape_leaves_GPa": 0.6, "anions'_mean_polar_shift_A": 0.264, "effective_polar_frequency_per_cm": 318, "ions'_part_of_the_permittivity_33": {"linear": 18.6, "between fields of ±1 MV/cm": 18.6}, "with_the_ions_clamped": {"e33_C_per_m2": 0.56, "C33_GPa": 455}, "ions'_part_of_e33_C_per_m2": {"linear": -1.34, "between strains of ±0.5%": -1.34}}}, "tetragonal (P4₂/nmc)": {"mean_static_permittivity": {"r²SCAN+rVV10": 28.3, "r²SCAN": 28.6, "PBEsol": 29.0, "LDA": 27.1, "HSE06": 27.1}, "static_permittivity's_principal_values": {"r²SCAN+rVV10": [22.3, 29.2, 33.4], "r²SCAN": [22.5, 29.9, 33.3], "PBEsol": [23.3, 29.9, 33.8], "LDA": [22.5, 27.7, 31.3], "HSE06": [21.8, 29.1, 30.5]}, "mean_optical_permittivity": {"r²SCAN+rVV10": 4.75, "r²SCAN": 4.72, "PBEsol": 5.16, "LDA": 5.17, "HSE06": 4.42}, "Hill_bulk_and_shear_moduli_GPa": {"r²SCAN+rVV10": [192, 65]}, "gap_eV": {"r²SCAN+rVV10": 4.43, "r²SCAN": 4.45, "PBEsol": 3.92, "LDA": 3.92, "HSE06": 5.69}, "lattice_constants_A": {"r²SCAN+rVV10": [5.186, 5.079, 5.084], "r²SCAN": [5.206, 5.092, 5.098], "PBEsol": [5.174, 5.076, 5.082], "LDA": [5.12, 5.036, 5.039], "HSE06": [5.193, 5.089, 5.095]}, "share_of_Hf_and_Zr_with_eight_bonds_of_those_that_vacancies_allow": {"r²SCAN+rVV10": 0.33, "r²SCAN": 0.33, "PBEsol": 0.3, "LDA": 0.37, "HSE06": 0.27}, "what_explains_them_in_r²SCAN+rVV10": {"volume_per_cation_site_A3": 33.47, "density_g_per_cm3": 7.896, "by_element": {"C": {"coordination": 3.0, "bond_A": 1.291, "bader_charge_e": 2.36, "mean_born_charge_e": 2.62, "shift_against_O_pm_per_MV_per_cm": -0.5}, "Hf": {"coordination": 6.4, "bond_A": 2.121, "bader_charge_e": 2.73, "mean_born_charge_e": 5.21, "shift_against_O_pm_per_MV_per_cm": 1.06}, "Zr": {"coordination": 6.5, "bond_A": 2.141, "bader_charge_e": 2.7, "mean_born_charge_e": 5.33, "shift_against_O_pm_per_MV_per_cm": 1.1}, "O": {"coordination": 3.1, "bond_A": 2.053, "bader_charge_e": -1.35, "mean_born_charge_e": -2.55}}, "largest_shear_stress_that_the_held_shape_leaves_GPa": 0.6, "anions'_mean_tetragonal_shift_along_a_b_c_A": [0.29, 0.01, 0.09], "effective_polar_frequency_per_cm": 269, "ions'_part_of_the_permittivity_33": {"linear": 24.8, "between fields of ±1 MV/cm": 24.9}}}, "monoclinic (P2₁/c)": {"mean_static_permittivity": {"r²SCAN+rVV10": 17.2, "r²SCAN": 17.7, "PBEsol": 18.2, "LDA": 17.2, "HSE06": 17.1}, "static_permittivity's_principal_values": {"r²SCAN+rVV10": [15.1, 18.0, 18.6], "r²SCAN": [15.5, 18.4, 19.1], "PBEsol": [15.9, 18.9, 19.7], "LDA": [15.1, 17.9, 18.6], "HSE06": [15.1, 17.7, 18.3]}, "mean_optical_permittivity": {"r²SCAN+rVV10": 4.56, "r²SCAN": 4.54, "PBEsol": 4.94, "LDA": 4.95, "HSE06": 4.24}, "Hill_bulk_and_shear_moduli_GPa": {"r²SCAN+rVV10": [204, 91]}, "gap_eV": {"r²SCAN+rVV10": 4.36, "r²SCAN": 4.38, "PBEsol": 3.84, "LDA": 3.81, "HSE06": 5.57}, "lattice_constants_A": {"r²SCAN+rVV10": [5.311, 5.146, 5.157], "r²SCAN": [5.326, 5.162, 5.167], "PBEsol": [5.304, 5.144, 5.155], "LDA": [5.259, 5.101, 5.114], "HSE06": [5.319, 5.165, 5.158]}, "what_explains_them_in_r²SCAN+rVV10": {"angles_deg": [90.0, 90.0, 99.4], "volume_per_cation_site_A3": 34.76, "density_g_per_cm3": 7.604, "by_element": {"C": {"coordination": 3.0, "bond_A": 1.284, "bader_charge_e": 2.39, "mean_born_charge_e": 2.67, "shift_against_O_pm_per_MV_per_cm": -0.1}, "Hf": {"coordination": 6.7, "bond_A": 2.127, "bader_charge_e": 2.72, "mean_born_charge_e": 5.13, "shift_against_O_pm_per_MV_per_cm": 0.53}, "Zr": {"coordination": 6.6, "bond_A": 2.135, "bader_charge_e": 2.68, "mean_born_charge_e": 5.21, "shift_against_O_pm_per_MV_per_cm": 0.54}, "O": {"coordination": 3.1, "bond_A": 2.048, "bader_charge_e": -1.34, "mean_born_charge_e": -2.51}}, "effective_polar_frequency_per_cm": 359, "ions'_part_of_the_permittivity_33": {"linear": 13.3, "between fields of ±1 MV/cm": 13.4}}}}, "changes": {"from": "Hf0.5Zr0.5O2, stress-free", "the polar phase's mean static permittivity": {"r²SCAN+rVV10": -1.4, "r²SCAN": -1.4, "PBEsol": -1.5, "LDA": -1.3, "HSE06": -1.2, "methods_agree_on_the_sign": "yes"}, "the polar phase's e33, in C/m²": {"r²SCAN+rVV10": 0.74, "r²SCAN": 0.68, "PBEsol": 0.71, "LDA": 0.74, "HSE06": 0.68, "methods_agree_on_the_sign": "yes"}, "the polar phase's d33 with its plane clamped, in pm/V": {"r²SCAN+rVV10": 1.78, "r²SCAN": 1.59, "PBEsol": 1.77, "LDA": 1.85, "HSE06": 1.51, "methods_agree_on_the_sign": "yes"}, "the tetragonal phase's mean static permittivity": {"r²SCAN+rVV10": -31.9, "r²SCAN": -48.7, "PBEsol": -34.4, "LDA": -19.1, "HSE06": -35.8, "methods_agree_on_the_sign": "yes"}, "the monoclinic phase's mean static permittivity": {"r²SCAN+rVV10": -1.3, "r²SCAN": -1.1, "PBEsol": -1.2, "LDA": -1.3, "HSE06": -1.0, "methods_agree_on_the_sign": "yes"}}, "r²SCAN+rVV10_structure_of_the_polar_phase": {"cell_A": [[10.492, 0.0, 0.0], [0.0, 10.098, 0.0], [0.0, 0.0, 10.125]], "fractional_positions": {"C": "0.9451 0.0976 0.9849; 0.8062 0.5989 0.7378", "Hf": "0.9832 0.9848 0.5017; 0.0157 0.7530 0.2460; 0.9885 0.4837 0.5044; 0.0144 0.2616 0.7450; 0.7297 0.7563 0.4957; 0.7356 0.2575 0.5124; 0.5109 0.7480 0.7430; 0.5139 0.7474 0.2479; 0.4824 0.4836 0.0036; 0.4861 0.4793 0.5033; 0.5175 0.2540 0.7464; 0.2645 0.9788 0.2495; 0.2321 0.7536 0.0015; 0.2307 0.7484 0.4996; 0.2381 0.2480 0.9916", "Zr": "0.0256 0.7690 0.7576; 0.9810 0.4713 0.0035; 0.0110 0.2514 0.2606; 0.7645 0.9757 0.7553; 0.7660 0.9806 0.2514; 0.7445 0.7527 0.0086; 0.7646 0.4837 0.2534; 0.7247 0.2674 0.9886; 0.4875 0.9815 0.9989; 0.4826 0.9847 0.4993; 0.5197 0.2484 0.2526; 0.2663 0.9842 0.7572; 0.2655 0.4863 0.7507; 0.2659 0.4820 0.2486; 0.2357 0.2471 0.5008", "O": "0.8638 0.8356 0.8682; 0.8851 0.8508 0.6246; 0.8624 0.8558 0.3812; 0.8708 0.8326 0.1380; 0.9126 0.5802 0.8006; 0.8118 0.5942 0.6092; 0.9245 0.5913 0.3392; 0.8166 0.5734 0.0676; 0.8814 0.3297 0.8840; 0.8904 0.3495 0.6182; 0.8661 0.3507 0.3786; 0.8803 0.3439 0.1324; 0.9437 0.0833 0.8576; 0.8253 0.0899 0.5906; 0.9320 0.0820 0.3217; 0.8377 0.0812 0.0472; 0.6171 0.8692 0.8733; 0.6354 0.8839 0.6252; 0.6157 0.8843 0.3741; 0.6344 0.8893 0.1238; 0.7064 0.6349 0.7984; 0.5650 0.6546 0.5629; 0.6823 0.6532 0.3225; 0.5697 0.6517 0.0684; 0.6016 0.3757 0.8825; 0.6234 0.3817 0.6217; 0.6193 0.3870 0.3763; 0.6290 0.3910 0.1279; 0.6824 0.1453 0.8236; 0.5708 0.1451 0.5729; 0.6875 0.1505 0.3272; 0.5786 0.1451 0.0780; 0.3713 0.8419 0.8752; 0.3824 0.8461 0.6259; 0.3642 0.8426 0.3735; 0.3884 0.8489 0.1238; 0.4392 0.5815 0.8199; 0.3194 0.5835 0.5720; 0.4343 0.5788 0.3160; 0.3154 0.5804 0.0704; 0.3619 0.3500 0.8748; 0.3799 0.3445 0.6254; 0.3674 0.3474 0.3754; 0.3839 0.3421 0.1227; 0.4343 0.0830 0.8226; 0.3164 0.0791 0.5672; 0.4331 0.0798 0.3191; 0.3112 0.0797 0.0667; 0.1309 0.8872 0.8757; 0.1324 0.8900 0.6257; 0.1136 0.8849 0.3788; 0.1451 0.8680 0.1376; 0.1744 0.6466 0.8273; 0.0676 0.6518 0.5780; 0.1799 0.6448 0.3272; 0.0646 0.6415 0.0745; 0.1159 0.3908 0.8722; 0.1343 0.3871 0.6253; 0.1142 0.3866 0.3777; 0.1307 0.3677 0.1229; 0.1847 0.1592 0.8126; 0.0678 0.1516 0.5693; 0.1809 0.1502 0.3136; 0.0422 0.1390 0.0481"}}, "notes_on_the_results": {"doubts": ["In every method the tetragonal cell has distorted with the cell's own period, and only 27 to 37% of the Hf and Zr that could have eight bonds keep them. That can halve its permittivity."]}, "run_times": ["one phase's search with PET-MAD, and its r²SCAN+rVV10 relaxations in our DFT code, 6 runs (96 atoms): 191 to 920 s each on 8 vCPUs (AMD EPYC).", "r²SCAN+rVV10 relaxations and responses to fields and strains, for 3 phases, in our DFT code (96 atoms): 3,799 s on 16 vCPUs (AMD EPYC).", "the phases relaxed again in r²SCAN, in our DFT code, with steps from PET-MAD (96 atoms): 129 s on 8 vCPUs (AMD EPYC).", "r²SCAN relaxations and responses to fields and strains, for 3 phases, in our DFT code (96 atoms): 1,989 s on 16 vCPUs (AMD EPYC).", "the phases relaxed again in PBEsol, in our DFT code, with steps from PET-MAD (96 atoms): 147 s on 8 vCPUs (AMD EPYC).", "PBEsol relaxations and responses to fields and strains, for 3 phases, in our DFT code (96 atoms): 1,502 s on 16 vCPUs (AMD EPYC).", "the phases relaxed again in LDA, in our DFT code, with steps from PET-MAD (96 atoms): 138 s on 8 vCPUs (AMD EPYC).", "LDA relaxations and responses to fields and strains, for 3 phases, in our DFT code (96 atoms): 1,252 s on 16 vCPUs (AMD EPYC).", "HSE06 relaxations and responses to fields and strains, for 3 phases, in our DFT code (96 atoms): 470 s on one H200."]}